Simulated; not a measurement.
{"formula": "AuIn2S3Cl", "space_group": "R-3m", "property": "Mössbauer parameters", "of": {"nucleus": "197Au"}, "method": {"name": "r²SCAN", "program": "dft", "known_error": "Those of linear gold(I) were 11 to 38% too small, and those of square-planar gold(III) up to 1.9 mm/s off, most of all where the measured one is near zero."}, "notes": ["Spin–orbit coupling is left out, which can move the gradients at and beside Au and In. In our tests it moved some heavy elements' by next to nothing, and Bi's in Bi₂Se₃ by over half.", "The line was fitted to shifts from −1.47 to +2.45 mm/s, so one outside that range may be further off."], "caution": "The crystal's structure or ground state is in some doubt; see the notes after the results.", "values": {"sites": {"Au": {"isomer_shift_mm_per_s": null, "quadrupole_splitting_mm_per_s": 4.32, "Vzz_1e21_V_per_m2": 40.7, "asymmetry": 0, "Vzz_axis": "along c"}}}, "structure": {"cell": {"a": 7.727, "c": 18.893}, "sites": [["Au", "6c", 0, 0, 0.4199], ["In", "3a", 0, 0, 0], ["In", "9d", 0.5, 0, 0.5], ["S", "18h", 0.1523, 0.8477, 0.09], ["Cl", "6c", 0, 0, 0.2508]], "relaxed_in": "r²SCAN", "starting_structure": "a calculated one, made by putting other elements into a structure from the Materials Project or the Crystallography Open Database and relaxing it with the learned potential PET-OMat"}, "ground_state": {"method": "r²SCAN", "program": "dft", "energy_above_hull_meV_per_atom": 48, "magnetic_order": "none"}, "notes_on_the_results": {"notes": ["The parameters are for atoms at rest. Velocities are for the γ ray of 77.3 keV. The splitting has the sign of eQVzz, for the ground level's tabulated quadrupole moment Q of +547 mb (Stone, IAEA, INDC(NDS)-0833, 2021).", "At Au the isomer shift comes out as −1.66 mm/s.", "By Löwdin's projections in the DFT code, Au's d orbitals hold 9.75 electrons, and dxy + dx²−y² − (dxz + dyz)/2 − dz² is −0.02, with z along the axis of Vzz. These counts move charge from anions to cations, so they compare only between sites with like neighbours, and to about 0.03 electron. A positive imbalance makes Vzz more positive, but uneven p orbitals, which aren't counted, often outweigh it.", "The isomer shift is against a source in Pt, from the density at the nucleus by a straight line that is fitted to the measured shifts of 12 sites. It misses those by nearly a fifth of their range, so the shift isn't given as a value.", "The remaining notes are on the crystal's structure and ground state.", "In our tests on compounds of Rh, Ir, Pd, Pt or Au with oxygen or a halogen, so narrow a gap in r²SCAN was typically 45 to 65% narrower than HSE06's, which may itself be too wide."]}, "run_times": {"this_property": ["r²SCAN single point with electric field gradients (14 atoms, 5×5×5 k-mesh): 23 s on 4 vCPUs (Intel Xeon).", "r²SCAN single point (14 atoms, 5×5×5 k-mesh): 26 s on 4 vCPUs (Intel Xeon).", "Together these used 3.3 vCPU-minutes."]}}